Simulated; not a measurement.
{"material": "amorphous Zn₅₈Sn₃₁Mg₁₁ oxide", "nominal_atomic_percent": {"Mg": 4.76, "O": 56.71, "Sn": 13.42, "Zn": 25.11}, "how_its_cells_were_made": "The learned potential PET-MAD-S 1.6 cooled 6 melts of about 100 atoms (starting temperature 3100 to 4100 K) at 69 to 90 K/ps, with its pressure corrected to DFT's, to 45% of their starting temperature, and then to 300 K in a few ps. VASP, in r²SCAN+rVV10 without spin, then relaxed each glass's atoms and volume at 0 K. Springs kept the hot anions from pairing. So fast a quench leaves more disorder than a real glass has, and the composition may really crystallise or unmix.", "cell": "Number 4 of 6. One cell's values scatter about the glass's.", "atoms_in_the_cell": {"Mg": 5, "O": 56, "Sn": 13, "Zn": 25}, "structure": {"method": "A learned potential's quench, last relaxed in r²SCAN+rVV10 by our DFT code.", "cubic_cell_side_angstrom": 10.558, "positions_angstrom": {"Mg": [[3.94, 7.27, 4.16], [3.53, 2.63, 3.47], [3.6, 4.78, 6.29], [2.99, 8.01, 7.17], [9.81, 6.69, 1.69]], "O": [[4.63, 3.79, 2.22], [7.17, 5.5, 5.05], [6.21, 0.39, 4.67], [5.81, 8.09, 4.52], [5.21, 5.61, 0.02], [8.79, 10.53, 3.88], [1.38, 8.41, 5.91], [6.28, 9.8, 2.36], [0.22, 7.12, 0.12], [6.95, 3.03, 6.77], [0.25, 10.36, 8.62], [6.71, 1.44, 1.09], [0.44, 8.0, 2.7], [8.34, 0.44, 6.98], [3.72, 3.87, 8.0], [4.13, 6.68, 6.02], [10.46, 4.98, 2.28], [7.41, 4.82, 2.13], [7.99, 8.08, 6.09], [3.6, 6.65, 8.66], [3.72, 1.36, 5.0], [1.5, 9.9, 0.54], [3.94, 1.12, 2.25], [6.54, 7.97, 0.48], [2.53, 5.89, 3.33], [1.9, 4.19, 5.66], [1.03, 4.98, 8.64], [3.11, 1.57, 10.11], [10.43, 5.96, 5.18], [8.59, 5.12, 10.13], [2.42, 4.67, 0.25], [6.63, 5.85, 7.89], [0.55, 0.79, 5.75], [9.06, 9.97, 0.76], [5.26, 1.29, 7.46], [8.87, 1.95, 9.16], [4.72, 3.84, 4.94], [1.51, 2.04, 7.83], [6.94, 2.74, 4.0], [9.69, 3.44, 7.23], [1.73, 3.02, 2.9], [3.17, 7.25, 0.75], [8.42, 7.43, 2.91], [0.91, 0.25, 3.08], [4.15, 9.45, 9.88], [3.13, 8.97, 3.57], [5.16, 6.35, 2.81], [5.78, 8.33, 7.91], [6.05, 3.09, 9.72], [9.78, 3.39, 4.41], [0.49, 2.72, 10.29], [9.16, 1.95, 2.14], [3.08, 10.09, 7.42], [1.63, 8.22, 8.67], [9.16, 8.08, 8.56], [6.79, 10.51, 9.19]], "Sn": [[6.99, 1.83, 8.44], [2.3, 10.24, 9.3], [10.14, 1.37, 7.47], [6.18, 7.05, 6.3], [4.93, 7.58, 9.85], [6.07, 4.54, 3.56], [2.27, 3.22, 9.21], [1.83, 6.52, 9.73], [5.57, 2.05, 5.64], [0.95, 4.55, 3.98], [6.55, 7.85, 2.59], [3.76, 5.46, 1.57], [7.37, 1.04, 2.91]], "Zn": [[8.22, 6.46, 8.88], [4.58, 10.31, 3.55], [10.2, 8.92, 10.14], [7.76, 9.89, 5.38], [4.98, 10.12, 8.17], [0.49, 4.75, 6.8], [0.95, 7.4, 4.38], [8.37, 3.79, 5.74], [8.91, 3.78, 2.62], [6.92, 4.44, 0.32], [9.48, 1.31, 0.34], [0.92, 3.67, 1.27], [0.13, 8.64, 7.41], [1.65, 9.95, 4.65], [10.32, 1.52, 4.01], [2.5, 1.21, 6.43], [4.87, 1.84, 0.64], [7.78, 9.29, 8.02], [5.28, 4.67, 8.72], [9.7, 3.87, 9.25], [9.93, 9.63, 2.51], [2.13, 8.53, 1.86], [8.71, 6.79, 4.74], [2.15, 0.79, 1.71], [7.01, 10.01, 0.46]]}}, "density": {"method": "The volume that VASP's r²SCAN+rVV10 gave after the learned potential's quench.", "known_error": "It was 4% from the measured density (root mean square) in 45 oxide glasses and dense films.", "g_per_cm3": 5.92}, "thermal_conductivity": {"method": "Calculated by the harmonic theory of Allen and Feldman, in r²SCAN+rVV10 without spin, by our plane-wave PAW DFT code. That relaxed the cell's atoms again at its volume, to 0.003 eV/Å, and found its force constants by perturbation theory, at 500 eV and Γ. They were interpolated to 4×4×4 wavevectors, with the long-ranged forces of the Born charges. A mode's diffusivity sums its couplings to the others by the heat flux, and we gave that sum's delta function a Gaussian's standard deviation of 1.1 meV, which is four spacings of the lower half of the modes. The modes have Bose–Einstein statistics, and the structure is frozen at every temperature. Anharmonicity, the long free paths of sound waves, any electrons' heat and a film's interfaces are left out.", "known_error": "It usually reads low, and it failed its check on films. For about 55 bulk oxide glasses at room temperature, it gave a median 0.8 of the measured value, and 0.65 to 1.1 for eight in ten. About a quarter of those were measured as diffusivities, which we multiplied by our own heat capacities. For 19 oxide and nitride films the median was 0.8 too, but that range was 0.5 to 1.6, and it predicted the changes between one laboratory's films no better than assuming none. In–Zn and In–Ga–Zn oxides read 0.45 to 0.75, and no oxide of Hf or Zr could be checked. Other temperatures are nearly unchecked, and the cold values can be much lower still, as Si₃N₄'s was at 100 K.", "at_300_k_w_per_m_k": 0.863, "along_x_y_and_z_at_300_k_w_per_m_k": [0.84, 0.846, 0.903], "by_temperature_w_per_m_k": {"100 K": 0.475, "150 K": 0.63, "200 K": 0.738, "250 K": 0.812, "300 K": 0.863, "400 K": 0.924, "500 K": 0.957, "600 K": 0.977}}, "dielectric_response": {"method": "Perturbation theory in r²SCAN+rVV10 by our DFT code, on a shifted 2×2×2 mesh, with the ions' part from the harmonic modes at Γ. One soft mode can dominate that part in a cell.", "known_error": "These weren't themselves checked against measurements. In 356 oxide cells both constants were a median 2% above those of a method in VASP, whose static constant erred by about 25% against measured oxides. That one was 1.6 to 1.8 times too high for five of nine films with much La or Zr, and only 0.4 to 0.6 of the four highest measured constants, those of Nb₂O₅, SrTa₂O₆, LaLuO₃ and a bismuth borate.", "electronic_dielectric_constant": 4.2, "static_dielectric_constant": 17.2, "mean_born_charges_e": {"Mg": 2.07, "O": -2.06, "Sn": 3.97, "Zn": 2.14}}, "run_times": ["r²SCAN+rVV10 relaxation, perturbation theory with a field and Allen–Feldman sums in our DFT code (99 atoms): 723 s on 16 vCPUs (AMD EPYC)."]}